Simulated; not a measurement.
{"title": "HCl splitting its H–Cl bond, from starts over Y and O, on fluorinated bixbyite Y₂O₃(111), with 9.3 F per nm²", "sort": "an etchant's dissociation", "process": "chemical etching, by neutral molecules or atoms in a vacuum, with no ions, light or solvent", "equation": "the surface + HCl(g) → Cl (on 1 Y) + H (on 1 O)", "notation": "A star marks an atom that is bound to the rest of the solid, a dot a dangling bond, and (g) one molecule or atom in the gas.", "surface": "fluorinated bixbyite Y₂O₃(111), with 9.3 F per nm².", "molecules": ["HCl, hydrogen chloride"], "series": [{"series": "A molecule parts over two of the surface's atoms (the proton's relay: none; the surface: fluorinated bixbyite Y₂O₃(111), with 9.3 F per nm²; the atoms to which its halves are drawn: Y and O)", "what_changes": "the etchant", "here": "HCl"}, {"series": "A molecule parts over two of the surface's atoms (the etchant: HCl; the proton's relay: none; the atoms to which its halves are drawn: a cation and O)", "what_changes": "the surface and its site", "here": "fluorinated bixbyite Y₂O₃(111), with 9.3 F per nm²; Y and O"}], "method": {"slab": "The slab was cut from the bulk crystal, with 3 trilayers, of which the lowest is held. Some of the top layer's O were each exchanged for two F, at places that were sought with the learned potential PET-MAD and ranked in r²SCAN+rVV10. That layer is a disordered oxyfluoride, with one F in six below the plane of its Y, and one in the next trilayer. Its back is bare and relaxed. For this record DFT relaxed all but the 40 held atoms of the slab's 129 (Y₄₈O₆₃F₁₈), in a periodic cell of 14.97 by 14.97 Å at 120° (1.94 nm²) that is 25 Å high.", "dft": "Plane-wave PAW DFT, with a cutoff of 570 eV (around which the plane waves fade out), the Γ point alone, Gaussian smearing of 0.01 eV and a dipole correction. Each gas is one molecule in a box, at the same cutoff. Structures were converged on r²SCAN+rVV10's own forces, to 0.03 eV/Å unless a doubt says otherwise, by our optimiser, in which a learned potential only chooses the next point. Each energy is then a single point with a search for lower electronic states, magnetic ones included. The values in HSE06-D3(BJ), rev-vdW-DF2, RPBE and ωB97M-V are such single points on r²SCAN+rVV10's structures, and not those methods' own minima or saddles. RPBE has no dispersion term, so can put a state that dispersion binds, as it does a large adsorbed molecule, far too high.", "search": "Paths were searched with the potential PET-MAD (PET-MAD-S 1.6, learned from r²SCAN without spin), with D3(BJ) added. From 1 choice of reacting atoms it relaxed 80 poses with the bonds half made, tried to climb from 2 of them to saddles, and drove the bonds from 10 other starts, and found 10 paths, repeats included. One of the lowest paths was then tried in DFT. A lower path, or another reaction altogether, may exist. Any barrier between the gas and the path's start wasn't searched for in DFT. Beside those counts, a second search from 22 new starts, with another learned potential, offered DFT no further path.", "zero_point_terms": "They are harmonic, from the vibrations of 11 atoms at and around the reacting bonds, with all the others held."}, "known_errors": ["This sort of step hasn't been checked against measurements. Where 17 saddles from the same search were set against experiments, mostly for small molecules on silicon and metals, r²SCAN+rVV10's energy from the gas was off by 0.38 eV on average (70% of their mean size), and too low in 16.", "In a random 44 steps with a whole barrier, a harder search from another seed moved that by a mean 0.04 eV (3%), and lowered no highest saddle by over 0.05 eV, but in two it found only a barrier 0.3 or 0.5 eV (5 or 48%) higher. Of eight with a partial or stray path, it lowered one by 1.05 eV (75% of those barriers' mean). Of 11 with no barrier, it gave a saddle in one. ", "Energies are electronic ones, extrapolated to no smearing, with no zero-point, thermal or entropy terms and no spin–orbit coupling. They hold for this slab and coverage, and the slab's size wasn't varied for this case."], "doubts": ["Some of these results are doubtful; see the notes after them."], "reacting_bonds": {"mechanism_searched": "The molecule's Cl is drawn towards Y, but may end elsewhere. Its H is drawn towards O, but may end elsewhere.", "site_and_mechanism": "over two bonded atoms", "bonds_to_break": ["Cl130–H131"], "pairs_that_the_search_drew_together": ["Y105–Cl130", "O119–H131"]}, "outcome": "No barrier was found along this path. DFT followed it downhill to the reacted state. It starts 0.26 eV below the reactants apart, with the gas's nearest atom 2.4 Å from one of the surface's.", "values": [{"quantity": "barrier from the path's start to its end", "definition": "No saddle was found, in r²SCAN+rVV10. The other methods didn't test that.", "eV": {"r²SCAN+rVV10": 0.0}}, {"quantity": "reaction energy", "definition": "The energy of the path's end less that of the reactants apart. It's negative where the step releases energy. The product is the minimum in which this path ends, and may not be the lowest.", "eV": {"r²SCAN+rVV10": -1.7, "HSE06-D3(BJ)": -1.72, "rev-vdW-DF2": -1.42, "RPBE": -0.95, "ωB97M-V": -1.7}, "agreement": "The slab's 4 methods with dispersion agree on the sign, and span 0.30 eV, or 18% of r²SCAN+rVV10's value. RPBE, without dispersion, has the same sign as r²SCAN+rVV10.", "zero_point_term_to_add_eV": {"r²SCAN+rVV10": 0.14}}], "notes": ["A separate search over sites and conformers found no product of this equation alone that lies more than 0.05 eV below this path's."], "states": {"about": "All of these are r²SCAN+rVV10's, unless a key names another method. An atom's number is its place in the cell, and a bonded neighbour is any atom within about 1.3 times the sum of the covalent radii, which at a saddle can be a mere contact. Energies count from the surface before the step, with any arriving gas far away. Stiff vibrations are the harmonic ones above 1300 cm⁻¹, of the atoms around the reacting bonds alone. A slab's gap and edges are those of the whole thin slab at its k-points, surface states and underside included, so they aren't the material's own. Where a molecule has no bound empty level, its LUMO is a state of its box. The dipole is the whole cell's, and is positive where its positive end is on top.", "in_order": [{"state": "the surface before the step", "is": "a minimum", "bonded_neighbours_Å": {"Y105": "O86 2.20, O119 2.22, O81 2.28, O89 2.33, F116 2.29, F122 2.38", "O119": "Y100 2.16, Y98 2.21, Y105 2.22"}, "bader_charges_e": {"Y105": 2.28, "O119": -1.43}, "gap_eV": {"r²SCAN+rVV10": 3.58, "HSE06-D3(BJ)": 4.45}, "band_edges_from_the_vacuum_eV": {"r²SCAN+rVV10": {"highest_filled": -5.61, "lowest_empty": -2.03}, "HSE06-D3(BJ)": {"highest_filled": -6.28, "lowest_empty": -1.83}}, "dipole_e_Å": 0.11}, {"state": "the arriving gas", "is": "a molecule of HCl", "lengths_Å": {"Cl130–H131": 1.28}, "stiff_vibrations_per_cm": [2973], "bonded_neighbours_Å": {"Cl130": "H131 1.28", "H131": "Cl130 1.28"}, "bader_charges_e": {"Cl130": -0.29, "H131": 0.29}, "homo_lumo_gap_eV": {"r²SCAN+rVV10": 7.77, "HSE06-D3(BJ)": 8.29}}, {"state": "the path's start", "is": "no minimum, but the point from which DFT's free relaxation began, as the potential's search placed it", "energy_eV": -0.26, "lengths_Å": {"Cl130–H131": 1.29, "Y105–Cl130": 4.58, "O119–H131": 2.43}}, {"state": "the path's end", "is": "a minimum", "energy_eV": -1.7, "lengths_Å": {"Cl130–H131": 2.11, "Y105–Cl130": 2.63, "O119–H131": 0.98}, "stiff_vibrations_per_cm": [3418], "bonded_neighbours_Å": {"Y105": "O86 2.24, O89 2.29, O81 2.38, O119 2.55, F116 2.30, F122 2.38, Cl130 2.63", "O119": "H131 0.98, Y100 2.27, Y98 2.31, Y105 2.55", "Cl130": "Y105 2.63", "H131": "O119 0.98"}, "bader_charges_e": {"Y105": 2.26, "O119": -1.4, "Cl130": -0.77, "H131": 0.61, "sum over the atoms from the gas": -0.16}, "gap_eV": {"r²SCAN+rVV10": 3.57, "HSE06-D3(BJ)": 4.44}, "dipole_e_Å": -0.49}]}, "structures": {"about": "Positions in Å of the reacting groups and the atoms that hold them, with the vacuum along +z. The minima and saddles are r²SCAN+rVV10's. The slab is periodic in its plane, so two bonded atoms may be printed a cell apart.", "the path's start": "O81 1.92 1.21 12.16; O86 0.19 4.27 12.29; O89 3.56 4.27 12.37; Y98 -1.71 3.15 12.92; Y100 0.01 0.13 12.94; Y105 1.77 3.15 13.34; F116 3.63 2.12 14.18; O119 -0.08 2.05 13.98; F122 1.85 5.35 14.22; Cl130 0.20 2.69 17.62; H131 -0.05 2.33 16.40", "the path's end": "O81 1.86 1.19 12.21; O86 0.17 4.20 12.36; O89 3.56 4.27 12.41; Y98 -1.78 3.18 12.86; Y100 0.02 0.02 12.86; Y105 1.84 3.20 13.47; F116 3.74 2.05 14.08; O119 -0.28 1.91 14.07; F122 1.84 5.50 14.11; Cl130 1.51 3.10 16.08; H131 -0.01 2.10 14.99"}, "notes_on_the_results": {"doubts": ["The ending has many forms. This is the lowest that a search found in this cell, and an adsorbate may bring about a lower one. The slab's highest filled level lies in its lower half, about 0.6 eV inside the upper half's gap. The slab's lowest empty level lies in its lower half, about 0.6 eV inside the upper half's gap."]}, "run_times": ["search for the step's paths with the learned potential PET-MAD and D3(BJ) (131 atoms): 804 s on 16 vCPUs (AMD EPYC).", "starts for a second search with the learned potential PET-MAD and D3(BJ) (131 atoms): 409 s on 8 vCPUs (AMD EPYC).", "searches for saddles and their ends with a learned potential, and not DFT (131 atoms): 12 s on one shared H100.", "r²SCAN+rVV10 relaxation, with the learned potential PET-MAD choosing the steps, 2 runs (129 to 131 atoms): 95 to 151 s each on 16 vCPUs (Intel Xeon).", "r²SCAN+rVV10 single point, with a search for lower electronic states, 4 runs (129 to 131 atoms): 181 to 328 s each on 16 vCPUs (AMD EPYC, Intel Xeon, Intel Xeon 6975P-C).", "r²SCAN+rVV10 relaxation of a molecule in the DFT code, with the learned potential PET-MAD choosing the steps (2 atoms): 14 s on 8 vCPUs (AMD EPYC).", "r²SCAN+rVV10 single point of a molecule in the DFT code, with a search for lower electronic states (2 atoms): 14 s on 8 vCPUs (AMD EPYC).", "r²SCAN+rVV10 search for saddles and their ends in the DFT code, with the learned potential PET-MAD choosing the steps (131 atoms): 220 s on 16 vCPUs (AMD EPYC).", "search for the lowest product with the learned potential PET-MAD and D3(BJ) (131 atoms): 336 s on 16 vCPUs (AMD EPYC).", "rev-vdW-DF2 single point of a molecule in the DFT code, with a search for lower electronic states (2 atoms): 11 s on 8 vCPUs (AMD EPYC).", "RPBE single point of a molecule in the DFT code, with a search for lower electronic states (2 atoms): 6 s on 8 vCPUs (AMD EPYC).", "HSE06-D3(BJ) single point of a molecule in the DFT code, with a search for lower electronic states (2 atoms): 11 s on 8 vCPUs (AMD EPYC).", "ωB97M-V single point of a molecule in the DFT code, with a search for lower electronic states (2 atoms): 27 s on 8 vCPUs (AMD EPYC).", "rev-vdW-DF2 single point, with a search for lower electronic states, 2 runs (129 to 131 atoms): 104 to 111 s each on 16 vCPUs (AMD EPYC, Intel Xeon).", "RPBE single point, with a search for lower electronic states, 2 runs (129 to 131 atoms): 95 to 108 s each on 16 vCPUs (AMD EPYC).", "HSE06-D3(BJ) single point, with a search for lower electronic states (129 atoms): 485 s on 16 vCPUs (AMD EPYC).", "ωB97M-V single point, with a search for lower electronic states (129 atoms): 2,711 s on 16 vCPUs (AMD EPYC).", "HSE06-D3(BJ) single point, with a search for lower electronic states (131 atoms): 22 s on one H100.", "ωB97M-V single point, with a search for lower electronic states (131 atoms): 71 s on one H100.", "r²SCAN+rVV10 force constants by finite differences in the DFT code, 2 runs (129 to 131 atoms): 710 to 1,004 s each on 16 vCPUs (AMD EPYC, Intel Xeon).", "r²SCAN+rVV10 force constants by finite differences in the DFT code (2 atoms): 23 s on 8 vCPUs (AMD EPYC)."]}